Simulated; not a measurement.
{"series": "Responses to fields and strains: Fluorite oxides with 2 Ti on cation sites, in a cell of 32 formula units, as a (111) film at -3% strain", "what_changes": "the host", "about": "These values are gathered from the members' own records, and the series may have further members that aren't given here. A pair of members is compared in the methods that have both. The methods disagree on it if two put it in opposite orders, each by more than any stated margin, and it's otherwise too close to tell if one is within that margin. Signs are counted likewise. A percentage is null where the mean size is within the margin. Agreement between methods doesn't show that they're right.", "quantities": [{"quantity": "the polar phase's static permittivity normal to the film", "methods_and_checks": ["DFT, for one domain at 0 K, from structures that the learned potential PET-MAD proposed. Each functional has its own relaxations. Against measurements, the static permittivity of stress-free cells in r²SCAN+rVV10 had errors of −31 to +145% (8 values) in HfO2 and its alloys and −11 to +27% (6 values) in ZrO2 and its alloys."], "members": [{"member": "Hf0.5Zr0.5O2", "r²SCAN+rVV10": 25.2, "r²SCAN": 26.1, "PBEsol": 26.6, "LDA": 24.8}, {"member": "HfO2", "r²SCAN+rVV10": 23.4, "r²SCAN": 24.2, "PBEsol": 24.8, "LDA": 23.3}, {"member": "ZrO2", "r²SCAN+rVV10": 27.2, "r²SCAN": 28.3, "PBEsol": 28.6, "LDA": 26.5}], "agreement": {"margin": 0.3, "all methods": {"on_each_member's_sign": {"agree": 3, "disagree": 0}, "on_each_pair's_order": {"agree": 3, "disagree": 0}}, "r²SCAN against r²SCAN+rVV10": {"on_each_member's_sign": {"agree": 3, "disagree": 0}, "on_each_pair's_order": {"agree": 3, "disagree": 0}, "mean_difference": 0.933, "mean_absolute_difference_as_percent_of_the_mean_size": 3.7, "mean_absolute_difference_in_changes_between_members_as_percent_of_their_mean_size": 7.9}, "PBEsol against r²SCAN+rVV10": {"on_each_member's_sign": {"agree": 3, "disagree": 0}, "on_each_pair's_order": {"agree": 3, "disagree": 0}, "mean_difference": 1.4, "mean_absolute_difference_as_percent_of_the_mean_size": 5.5, "mean_absolute_difference_in_changes_between_members_as_percent_of_their_mean_size": 0.0}, "LDA against r²SCAN+rVV10": {"on_each_member's_sign": {"agree": 3, "disagree": 0}, "on_each_pair's_order": {"agree": 3, "disagree": 0}, "mean_difference": -0.4, "mean_absolute_difference_as_percent_of_the_mean_size": 1.6, "mean_absolute_difference_in_changes_between_members_as_percent_of_their_mean_size": 15.8}}}, {"quantity": "the polar phase's e33, in C/m²", "methods_and_checks": ["DFT, for one domain at 0 K, from structures that the learned potential PET-MAD proposed. Each functional has its own relaxations. Signs are for an axis along the polarisation, as counted from the fluorite structure. This quantity wasn't checked against measurements in HfO2 or ZrO2."], "members": [{"member": "Hf0.5Zr0.5O2", "r²SCAN+rVV10": -2.36, "r²SCAN": -2.09, "PBEsol": -2.23, "LDA": -2.56}, {"member": "HfO2", "r²SCAN+rVV10": -2.05, "r²SCAN": -1.8, "PBEsol": -1.95, "LDA": -2.21}, {"member": "ZrO2", "r²SCAN+rVV10": -2.77, "r²SCAN": -2.45, "PBEsol": -2.59, "LDA": -3.0}], "agreement": {"margin": 0.015, "all methods": {"on_each_member's_sign": {"agree": 3, "disagree": 0}, "on_each_pair's_order": {"agree": 3, "disagree": 0}}, "r²SCAN against r²SCAN+rVV10": {"on_each_member's_sign": {"agree": 3, "disagree": 0}, "on_each_pair's_order": {"agree": 3, "disagree": 0}, "mean_difference": 0.28, "mean_absolute_difference_as_percent_of_the_mean_size": 11.7, "mean_absolute_difference_in_changes_between_members_as_percent_of_their_mean_size": 9.7}, "PBEsol against r²SCAN+rVV10": {"on_each_member's_sign": {"agree": 3, "disagree": 0}, "on_each_pair's_order": {"agree": 3, "disagree": 0}, "mean_difference": 0.137, "mean_absolute_difference_as_percent_of_the_mean_size": 5.7, "mean_absolute_difference_in_changes_between_members_as_percent_of_their_mean_size": 11.1}, "LDA against r²SCAN+rVV10": {"on_each_member's_sign": {"agree": 3, "disagree": 0}, "on_each_pair's_order": {"agree": 3, "disagree": 0}, "mean_difference": -0.197, "mean_absolute_difference_as_percent_of_the_mean_size": 8.2, "mean_absolute_difference_in_changes_between_members_as_percent_of_their_mean_size": 9.7}}}, {"quantity": "the polar phase's d33 with its plane clamped, in pm/V", "methods_and_checks": ["DFT, for one domain at 0 K, from structures that the learned potential PET-MAD proposed. Each functional has its own relaxations. Signs are for an axis along the polarisation, as counted from the fluorite structure. This quantity wasn't checked against measurements in HfO2 or ZrO2."], "members": [{"member": "Hf0.5Zr0.5O2", "r²SCAN+rVV10": -3.45, "r²SCAN": -3.9, "PBEsol": -3.36, "LDA": -2.98}, {"member": "HfO2", "r²SCAN+rVV10": -2.51, "r²SCAN": -2.81, "PBEsol": -2.5, "LDA": -2.19}, {"member": "ZrO2", "r²SCAN+rVV10": -3.96, "r²SCAN": -4.44, "PBEsol": -3.84, "LDA": -3.5}], "agreement": {"margin": 0.05, "all methods": {"on_each_member's_sign": {"agree": 3, "disagree": 0}, "on_each_pair's_order": {"agree": 3, "disagree": 0}}, "r²SCAN against r²SCAN+rVV10": {"on_each_member's_sign": {"agree": 3, "disagree": 0}, "on_each_pair's_order": {"agree": 3, "disagree": 0}, "mean_difference": -0.41, "mean_absolute_difference_as_percent_of_the_mean_size": 12.4, "mean_absolute_difference_in_changes_between_members_as_percent_of_their_mean_size": 12.4}, "PBEsol against r²SCAN+rVV10": {"on_each_member's_sign": {"agree": 3, "disagree": 0}, "on_each_pair's_order": {"agree": 3, "disagree": 0}, "mean_difference": 0.0733, "mean_absolute_difference_as_percent_of_the_mean_size": 2.2, "mean_absolute_difference_in_changes_between_members_as_percent_of_their_mean_size": 7.6}, "LDA against r²SCAN+rVV10": {"on_each_member's_sign": {"agree": 3, "disagree": 0}, "on_each_pair's_order": {"agree": 3, "disagree": 0}, "mean_difference": 0.417, "mean_absolute_difference_as_percent_of_the_mean_size": 12.6, "mean_absolute_difference_in_changes_between_members_as_percent_of_their_mean_size": 10.3}}}, {"quantity": "the tetragonal phase's static permittivity normal to the film, with its fourfold axis at about 55° to the film's normal", "methods_and_checks": ["DFT, for one domain at 0 K, from structures that the learned potential PET-MAD proposed. Each functional has its own relaxations. Against measurements, the static permittivity of stress-free cells in r²SCAN+rVV10 had errors of −31 to +145% (8 values) in HfO2 and its alloys and −11 to +27% (6 values) in ZrO2 and its alloys."], "members": [{"member": "Hf0.5Zr0.5O2", "note": "In every method the tetragonal cell has distorted with the cell's own period, and only 7 to 10% of the Hf and Zr that could have eight bonds keep them. That can halve its permittivity. The tetragonal phase's ions don't respond linearly to fields of ±1 MV/cm in r²SCAN+rVV10, so its linear values may hold only for much smaller ones.", "r²SCAN+rVV10": 26.7, "r²SCAN": 30.2, "PBEsol": 23.8, "LDA": 21.5}, {"member": "HfO2", "note": "In every method the tetragonal cell has distorted with the cell's own period, and only 20 to 33% of the Hf and Zr that could have eight bonds keep them. That can halve its permittivity. The tetragonal phase's ions don't respond linearly to fields of ±1 MV/cm in r²SCAN+rVV10, so its linear values may hold only for much smaller ones.", "r²SCAN+rVV10": 48.0, "r²SCAN": 33.7, "PBEsol": 61.7}, {"member": "ZrO2", "note": "In r²SCAN+rVV10, r²SCAN and PBEsol the tetragonal cell has distorted with the cell's own period, and only 20 to 33% of the Hf and Zr that could have eight bonds keep them. That can halve its permittivity. The other methods are in a less distorted form.", "r²SCAN+rVV10": 34.6, "r²SCAN": 38.7, "PBEsol": 70.7, "LDA": 37.4}], "agreement": {"margin": 0.3, "all methods": {"on_each_member's_sign": {"agree": 3, "disagree": 0}, "on_each_pair's_order": {"agree": 2, "disagree": 1}}, "r²SCAN against r²SCAN+rVV10": {"on_each_member's_sign": {"agree": 3, "disagree": 0}, "on_each_pair's_order": {"agree": 2, "disagree": 1}, "mean_difference": -2.23, "mean_absolute_difference_as_percent_of_the_mean_size": 20.0, "mean_absolute_difference_in_changes_between_members_as_percent_of_their_mean_size": 86.4}, "PBEsol against r²SCAN+rVV10": {"on_each_member's_sign": {"agree": 3, "disagree": 0}, "on_each_pair's_order": {"agree": 2, "disagree": 1}, "mean_difference": 15.6, "mean_absolute_difference_as_percent_of_the_mean_size": 48.2, "mean_absolute_difference_in_changes_between_members_as_percent_of_their_mean_size": 183.1}, "LDA against r²SCAN+rVV10": {"on_each_member's_sign": {"agree": 2, "disagree": 0}, "on_each_pair's_order": {"agree": 1, "disagree": 0}, "mean_difference": -1.2, "mean_absolute_difference_as_percent_of_the_mean_size": 13.1, "mean_absolute_difference_in_changes_between_members_as_percent_of_their_mean_size": 101.3}}}]}